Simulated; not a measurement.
{"material": "amorphous Si₅₄La₄₀B₆ oxide", "nominal_atomic_percent": {"B": 2.17, "La": 14.44, "O": 63.9, "Si": 19.49}, "how_its_cells_were_made": "The learned potential PET-MAD-S 1.6 cooled 6 melts of about 97 atoms (starting temperature 4200 to 4500 K) at 110 to 120 K/ps, with its pressure corrected to DFT's, to 45% of their starting temperature, and then to 300 K in a few ps. VASP, in r²SCAN+rVV10 without spin, then relaxed each glass's atoms and volume at 0 K. Springs kept the hot anions from pairing. So fast a quench leaves more disorder than a real glass has, and the composition may really crystallise or unmix.", "cell": "Number 2 of 6. One cell's values scatter about the glass's.", "atoms_in_the_cell": {"B": 2, "La": 14, "O": 62, "Si": 19}, "structure": {"method": "A learned potential's quench, last relaxed in r²SCAN+rVV10 by our DFT code.", "cubic_cell_side_angstrom": 11.128, "positions_angstrom": {"B": [[10.42, 7.47, 7.45], [7.18, 1.04, 3.84]], "La": [[6.45, 10.89, 1.24], [10.14, 4.58, 7.37], [3.37, 5.35, 0.43], [2.26, 9.79, 1.82], [1.6, 3.82, 3.61], [2.5, 6.83, 8.16], [6.03, 10.1, 8.7], [9.78, 8.6, 10.46], [6.94, 2.56, 6.85], [8.82, 3.46, 3.61], [6.03, 5.88, 8.97], [9.34, 9.94, 4.03], [0.21, 10.64, 7.27], [0.52, 1.81, 10.62]], "O": [[7.86, 0.7, 8.07], [0.12, 10.82, 2.68], [1.95, 9.13, 8.34], [10.31, 8.63, 8.16], [10.22, 0.18, 9.33], [3.98, 5.43, 9.3], [0.88, 9.51, 10.82], [8.75, 3.75, 5.85], [0.39, 2.62, 8.3], [4.55, 9.98, 2.68], [5.3, 9.01, 5.13], [10.67, 0.56, 5.07], [7.89, 6.8, 0.94], [8.58, 1.87, 10.39], [2.24, 9.72, 4.14], [8.06, 4.26, 0.17], [6.89, 2.11, 4.58], [9.35, 7.34, 3.14], [3.45, 9.92, 10.44], [3.2, 5.19, 5.66], [7.27, 4.85, 2.59], [8.21, 1.01, 2.94], [6.2, 3.12, 9.78], [4.86, 6.62, 4.26], [1.97, 1.3, 4.0], [2.81, 3.56, 7.61], [4.19, 0.2, 5.16], [2.28, 0.91, 0.95], [9.98, 6.27, 9.83], [2.7, 5.83, 3.09], [1.48, 6.17, 10.21], [2.07, 1.23, 6.59], [4.98, 1.5, 8.07], [0.08, 8.92, 5.51], [8.28, 9.35, 6.02], [2.9, 3.33, 1.66], [0.8, 3.51, 5.92], [6.86, 7.97, 3.26], [0.11, 4.11, 11.08], [7.26, 8.05, 8.21], [3.79, 2.42, 10.53], [1.69, 0.38, 9.21], [5.34, 4.33, 6.96], [6.92, 7.06, 5.82], [9.26, 6.96, 6.84], [5.74, 0.62, 10.32], [10.82, 5.21, 3.38], [4.56, 7.98, 9.14], [0.34, 6.61, 7.36], [10.96, 2.34, 3.04], [5.83, 9.05, 11.05], [3.76, 2.74, 5.3], [6.53, 10.93, 3.97], [5.77, 5.51, 0.28], [8.49, 9.25, 1.68], [8.24, 3.92, 8.64], [10.92, 6.62, 1.08], [2.38, 7.42, 5.27], [4.88, 1.46, 1.69], [8.02, 10.33, 10.2], [3.53, 7.72, 0.64], [0.73, 7.81, 3.21]], "Si": [[8.07, 7.79, 2.2], [7.15, 5.31, 1.08], [7.81, 3.28, 10.06], [3.89, 3.94, 6.45], [5.06, 1.9, 9.63], [10.79, 6.66, 2.71], [5.0, 10.31, 4.18], [1.98, 10.01, 9.71], [3.53, 1.96, 1.02], [3.03, 1.27, 5.25], [3.3, 6.32, 4.48], [7.95, 7.96, 6.75], [1.49, 2.71, 7.14], [8.65, 0.49, 9.45], [4.36, 8.53, 10.67], [0.34, 0.94, 3.69], [0.02, 5.69, 10.78], [6.02, 7.65, 4.61], [1.33, 8.51, 4.6]]}}, "density": {"method": "The volume that VASP's r²SCAN+rVV10 gave after the learned potential's quench.", "known_error": "It was 4% from the measured density (root mean square) in 45 oxide glasses and dense films.", "g_per_cm3": 4.21}, "thermal_conductivity": {"method": "Calculated by the harmonic theory of Allen and Feldman, in r²SCAN+rVV10 without spin, by our plane-wave PAW DFT code. That relaxed the cell's atoms again at its volume, to 0.003 eV/Å, and found its force constants by perturbation theory, at 500 eV and Γ. They were interpolated to 4×4×4 wavevectors, with the long-ranged forces of the Born charges. A mode's diffusivity sums its couplings to the others by the heat flux, and we gave that sum's delta function a Gaussian's standard deviation of 1.3 meV, which is four spacings of the lower half of the modes. The modes have Bose–Einstein statistics, and the structure is frozen at every temperature. Anharmonicity, the long free paths of sound waves, any electrons' heat and a film's interfaces are left out.", "known_error": "It usually reads low, and it failed its check on films. For about 55 bulk oxide glasses at room temperature, it gave a median 0.8 of the measured value, and 0.65 to 1.1 for eight in ten. About a quarter of those were measured as diffusivities, which we multiplied by our own heat capacities. For 19 oxide and nitride films the median was 0.8 too, but that range was 0.5 to 1.6, and it predicted the changes between one laboratory's films no better than assuming none. In–Zn and In–Ga–Zn oxides read 0.45 to 0.75, and no oxide of Hf or Zr could be checked. Other temperatures are nearly unchecked, and the cold values can be much lower still, as Si₃N₄'s was at 100 K.", "at_300_k_w_per_m_k": 0.601, "along_x_y_and_z_at_300_k_w_per_m_k": [0.656, 0.66, 0.488], "by_temperature_w_per_m_k": {"100 K": 0.335, "150 K": 0.441, "200 K": 0.513, "250 K": 0.564, "300 K": 0.601, "400 K": 0.652, "500 K": 0.683, "600 K": 0.703}}, "dielectric_response": {"method": "Perturbation theory in r²SCAN+rVV10 by our DFT code, on a shifted 2×2×2 mesh, with the ions' part from the harmonic modes at Γ. One soft mode can dominate that part in a cell.", "known_error": "These weren't themselves checked against measurements. In 356 oxide cells both constants were a median 2% above those of a method in VASP, whose static constant erred by about 25% against measured oxides. That one was 1.6 to 1.8 times too high for five of nine films with much La or Zr, and only 0.4 to 0.6 of the four highest measured constants, those of Nb₂O₅, SrTa₂O₆, LaLuO₃ and a bismuth borate.", "electronic_dielectric_constant": 3.06, "static_dielectric_constant": 10.8, "mean_born_charges_e": {"B": 2.15, "La": 3.97, "O": -1.95, "Si": 3.21}}, "run_times": ["r²SCAN+rVV10 relaxation, perturbation theory with a field and Allen–Feldman sums in our DFT code (97 atoms): 479 s on 16 vCPUs (AMD EPYC)."]}